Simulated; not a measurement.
{"formula": "Sc2IrGa", "space_group": "Fm-3m", "property": "optical response and colour of a metal", "method": {"name": "r²SCAN", "program": "dft", "known_error": "In our tests on 21 metals, its reflectance near 633 nm missed the measured one by 4 percentage points in the median, but by 19 to 28 in copper, TiN and AuAl₂, and in an earlier test by 38 in VN."}, "notes": ["The spectrum is that of independent particles, without local fields or spin–orbit coupling. The free electrons' damping isn't calculated, but taken as 0.1 eV. The transitions between bands are smeared by 0.1 eV, and their lifetimes, which would smooth peaks and dips, are left out.", "A reflectance is a flat surface's at normal incidence, and the colour is that of its mirror reflection in daylight. They and ε are means over polarisations. The film is free-standing and has that mean ε, and the sunlight is AM1.5G. The sphere is far smaller than the wavelength, and a value for a range is a mean over photon energy. The dip is the lowest clear local minimum from 390 to 750 nm, and its place is only rough.", "The lowest plasmon is taken as the first energy at which ε₁ rises through zero with an ε₂ under 2, or under 5 if that zero is sharp. The strongest peak of energy loss can lie far higher. Over 8 eV ε₁ often grazes zero, so the plasmon can be many eV wide, and another zero could have counted. Its energy hasn't been tested against measurement."], "values": {"unscreened_plasma_energy_of_free_electrons_eV": 4.43, "lowest_plasmon_eV": 13.59, "interband_onset_eV": null, "reflectance_percent": {"450 nm": 39, "550 nm": 29, "633 nm": 42, "650 nm": 46}, "permittivity_at_633_nm": {"ε1": -1.2, "ε2": 8.1}, "dip_in_reflectance": {"wavelength_nm": 530, "reflectance_percent": 29}, "interband_ε2": {"0.5 eV": 32, "0.75 eV": 39, "1 eV": 40, "1.25 eV": 27, "1.5 eV": 16, "2 eV": 7.5, "3 eV": 14, "5 eV": 13}, "plasmonic_quality_−ε1/ε2_at_633_nm": 0.14, "colour_CIELAB": {"L*": 63, "a*": 13, "b*": -8, "C*": 15}, "sunlight_absorbed_by_an_opaque_piece_percent": 47, "daylight_through_a_10_nm_film_percent": 50, "absorption_of_a_small_sphere_in_water_um2_per_um3": {"400 to 700 nm": 15, "700 to 1350 nm": 6.9}, "mean_interband_ε2_from_800_to_2500_nm": 32}, "structure": {"cell": {"a": 6.548}, "sites": [["Sc", "8c", 0.25, 0.25, 0.25], ["Ir", "4a", 0, 0, 0], ["Ga", "4b", 0.5, 0.5, 0.5]], "relaxed_in": "r²SCAN", "starting_structure": "a calculated one from the Alexandria database"}, "ground_state": {"method": "r²SCAN", "program": "dft", "energy_above_hull_meV_per_atom": 39, "magnetic_order": "none"}, "notes_on_the_results": {"notes": ["The mean ε₁ first rises through zero at 2.02 eV, but with an ε₂ of 7.6 that is too damped to count as a plasmon. The lowest zero that is sharp, or has little loss, is the plasmon at 13.59 eV.", "Up to 8 eV, the mean ε₂ of the transitions between bands has local peaks of 40 at 0.9 eV and 18 at 4.2 eV. It is already over 1 at 0.3 eV, the lowest energy that is looked at, so no onset is given. A clear window, in which it stays under 1 just above the plasmon, is looked for only where the plasmon lies under 5 eV.", "Between 0.5 and 5 eV, a small sphere of it in water absorbs with its most prominent peak at 1.96 eV, where its cross-section for each volume is 24 μm² per μm³ and ε is −1.1 + 8.0i. By 5 eV that cross-section has risen further, to 42. The sphere's plasmon needs ε₁ near −3.5 and a small ε₂.", "The remaining notes are on the crystal's structure and ground state.", "Another structure of this formula, one from OQMD in space group P4/mmm, lies 24 meV per atom below the crystal."]}, "run_times": {"this_property": ["r²SCAN single point with independent-particle optics (4 atoms, 1,024 k-points, 64 bands, k·p interpolation between the k-points): 16 s on 4 vCPUs (AMD EPYC)."]}}